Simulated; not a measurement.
{"formula": "AcSbS3", "space_group": "P2_1/m", "property": "orbital make-up of the electronic states", "method": {"name": "r²SCAN+rVV10, with Löwdin's projections of the states", "program": "our DFT code", "known_error": "In our tests on 61 crystals, our DFT code and VASP agreed within 0.05 eV on a centre and 1 point on a share nine times in ten, but another choice of orbitals often changes a share by 10 to 60% of itself, and typically moves a centre by 0.1 eV, or by 0.3 for an early metal's d and 0.7 for a metal's p."}, "notes": ["Our DFT code projects the states on free atoms' orbitals, made orthogonal by Löwdin's method, and our own script averages over energy, so counts and shares are approximate.", "A shell's centre is the mean energy of the middle 80% of its filled states, over all its element's atoms, and its marks are the means around their 10% and 90% points. Its count includes its share of the bonds, so a formally empty shell has one too.", "Energies are from the valence-band top, and states are counted down to −12 eV, or −17 for Ac 6d, Sb 5s, Sb 5p and S 3p. A shell may have gaps between its marks, so its centre is a mean and needn't be a level. Weight in a distant band can pull a mark far out, and the centre too.", "The shares of the highest filled and the lowest empty state are means over any states that are degenerate with them. Those within 0.3 eV can differ, since a flatter band nearby can outweigh that state.", "The rest of the states lies in shells that aren't named, such as most elements' outer s, or in no orbital, as between the atoms. Most metals' empty p shells aren't projected on, so their neighbours' counts and shares take in part of that weight.", "The d shell of Ac is wide enough to take in part of the neighbours' states, so its weight in the filled states can be too high.", "The f shell of Ac is empty in the free atom, so its count is mixed in from other states, and its weight in the filled states depends much on the projection.", "r²SCAN puts the empty f levels of Ac too low, so their share of the lowest empty states can be too high.", "These states are calculated without spin–orbit coupling, which would split Sb 5p.", "The remaining notes are on the crystal's structure and ground state.", "The gap in r²SCAN+rVV10 is typically 20 to 30% too narrow, by our tests."], "values": {"filled_shells": {"Ac 6d": {"electrons_per_atom": 1.7, "centre_eV": null, "lower_mark_eV": null, "upper_mark_eV": -0.7}, "Ac 5f": {"electrons_per_atom": 0.5, "centre_eV": -2.78, "lower_mark_eV": -10.7, "upper_mark_eV": -0.4}, "Sb 5s": {"electrons_per_atom": 1.6, "centre_eV": -8.52, "lower_mark_eV": -13.3, "upper_mark_eV": -1.8}, "Sb 5p": {"electrons_per_atom": 2.5, "centre_eV": null, "lower_mark_eV": null, "upper_mark_eV": -0.9}, "S 3p": {"electrons_per_atom": 4.6, "centre_eV": -1.95, "lower_mark_eV": -4.8, "upper_mark_eV": -0.5}}, "shares_within_0.3_eV_of_the_valence_band_top_percent": {"S 3p": 73, "Sb 5p": 11, "Sb 5s": 5, "Ac 6d": 5, "Ac 5f": 3, "the rest": 3}, "shares_within_0.3_eV_of_the_conduction_band_bottom_percent": {"Sb 5p": 33, "S 3p": 20, "Ac 6d": 20, "Sb 5s": 9, "Ac 5f": 3, "the rest": 16}, "shares_of_the_highest_filled_state_percent": {"S 3p": 61, "Sb 5p": 19, "Sb 5s": 12, "Ac 6d": 3, "Ac 5f": 2, "the rest": 4}, "shares_of_the_lowest_empty_state_percent": {"Ac 6d": 22, "S 3p": 20, "Sb 5s": 19, "Sb 5p": 19, "Ac 5f": 3, "the rest": 18}}, "structure": {"cell": {"a": 5.571, "b": 6.697, "c": 7.191, "beta": 105.68}, "sites": [["Ac", "2e", 0.1799, 0.25, 0.2984], ["Sb", "2e", 0.4239, 0.25, 0.88], ["S", "2e", 0.8562, 0.25, 0.8767], ["S", "4f", 0.2995, 0.5216, 0.6555]], "relaxed_in": "r²SCAN+rVV10", "starting_structure": "a calculated one from the Alexandria database"}, "ground_state": {"method": "r²SCAN+rVV10", "program": "our DFT code", "energy_above_hull_meV_per_atom": 0, "magnetic_order": "none"}, "notes_on_the_results": {"notes": ["Part of Ac 6d lies far down, among the s bands, which pull its lower mark down to −12.2 eV, and can pull its centre too, which comes out at −3.74 eV, so neither is given as a value.", "Part of Sb 5p lies far down, among the s bands, which pull its lower mark down to −12.0 eV, and can pull its centre too, which comes out at −4.23 eV, so neither is given as a value."]}, "run_times": {"this_property": ["Our DFT code, r²SCAN+rVV10 single point with density of states (10 atoms, 80 k-points, 792-point k-mesh for the density of states): 27 s on 16 vCPUs (Intel Xeon)."]}}